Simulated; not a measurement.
{"formula": "K3Sb", "space_group": "Fm-3m", "property": "point defect", "of": {"defect": "Sr on K's site", "site": ["K", "8c", 0.25, 0.25, 0.25]}, "method": {"name": "HSE06 supercell at one k-point, with the atoms held where r²SCAN+rVV10 left them after a search in PBEsol, and corrected for its size", "program": "VASP 6.6.1, with our DFT code for the band gap and the permittivities, and pydefect 0.10.1 for the correction"}, "notes": ["Charges from +1 to −1 were calculated, in a supercell of 48 atoms whose images lie 11.9 Å apart. There, at one mean-value k-point, away from Γ, VASP relaxed eleven defect structures with PBEsol, and then, with r²SCAN+rVV10, the best at each charge that the defect held. A relaxation stops, often at its first step in the second functional, once it is predicted to gain under 4 meV more in the first or 8 meV in the second, and that gain is counted. One that runs out of steps may have up to 50 meV left. The size correction (after Kumagai and Oba) uses a static permittivity of 14.3. Of two sites it is on the one that is lowest at a charge of +1, by 0.64 eV in PBEsol. Its other charges were started only there, and on another site its levels may differ.", "Only the nearest neighbours are listed, so longer bonds may be left out.", "A shallow level's depth isn't the hybrid's own, since the model takes its mass and permittivity from the study in r²SCAN.", "The remaining notes are on the crystal's structure and ground state.", "The gap in r²SCAN+rVV10 is typically 20 to 30% too narrow, by our tests.", "With spin–orbit coupling a gap in r²SCAN+rVV10 is usually too narrow, so it needn't be nearer the real one than the gap without."], "caution": "Some of these results are doubtful; see the notes after them.", "structure": {"cell": {"a": 8.382}, "sites": [["K", "4a", 0, 0, 0], ["K", "8c", 0.25, 0.25, 0.25], ["Sb", "4b", 0.5, 0.5, 0.5]], "relaxed_in": "r²SCAN+rVV10", "starting_structure": "a measured one from the Crystallography Open Database"}, "values": {"host_band_gap_eV": 1.47, "stable_charges": [1, 0], "transition_levels": [{"charges": "+1/0", "above_valence_band_eV": 1.46, "below_conduction_band_eV": 0.01, "kind": "shallow donor"}]}, "ground_state": {"method": "r²SCAN+rVV10", "program": "our DFT code", "energy_above_hull_meV_per_atom": 0, "magnetic_order": "none"}, "notes_on_the_results": {"notes": ["VASP then ran HSE06 on two of the defect's structures and on the perfect cell, with the atoms held. Those are the states that were stable in r²SCAN or might become so, and the hybrid hasn't tested any other charge. The valence-band top is the perfect cell's highest level, moved by r²SCAN's step from its k-point to the true top, and the gap of 1.5 eV is HSE06's by our DFT code. These values leave out spin–orbit coupling, which narrows the ground state's gap by 0.13 eV.", "As the Fermi level rises through the gap, the defect's charge goes from +1 to 0. (+1/0) is shallow: no deeper state of its electron was found, and a hydrogen-like model with a calculated band mass of 0.18 free-electron masses binds it by roughly 0.012 eV. No negative state was found to be stable in the gap.", "Counting from the valence-band top, the study from r²SCAN+rVV10's energies, in the same gap, has (+1/0) shallow, about 0.012 eV from the conduction-band bottom by a hydrogen-like model.", "At a charge of +1, it has 4 Sb at 3.41 Å and 10 K at 3.70 to 4.27 Å, where K had 10 K at 3.63 to 4.19 Å and 4 Sb at 3.63 Å.", "In HSE06 some of the charge is in a band at a charge of 0, so that state is left out.", "At a charge of −1 the extra electrons spread widely from each of the search's usual starting structures that settled in PBEsol, whose conduction band lies too low. So four distorted starting structures were relaxed again at a k-point where that band lies 0.58 eV higher. None gave a settled structure with those electrons localised in the gap. A DX centre isn't ruled out.", "These further numbers aren't settled. A state at a charge of 0 isn't counted, since some of the charge is in a band. If it is counted, then by HSE06's own states, at +1 and 0, (+1/0) lies 0.61 eV inside the conduction band. The energy of so spread an electron depends on the cell. At its one k-point, the perfect crystal's lowest empty level lies 0.83 eV above the conduction-band bottom, and the electron gains up to 0.07 eV by exchange with itself.", "Another form of this crystal is 1 meV per atom lower, so this one may be unstable to a distortion that this supercell can't hold."], "on_the_method": {"known_error": "Twenty donors' levels were 0.13 eV from measured ones on average, but the eight deeper than 0.1 eV were 0.3 off and the worst 1.2."}}, "run_times": {"this_property": ["Our DFT code, r²SCAN single point, 2 runs (4 atoms): 6 s (4×4×4 k-mesh) and 6 s (7×7×7 k-mesh) on 4 vCPUs (AMD EPYC).", "Our DFT code, r²SCAN single point with band energies, 2 runs (4 atoms, 4×4×4 k-mesh): 5 s (bands at 2 k-points) and 7 s (bands at 32 k-points) on 4 vCPUs (AMD EPYC).", "Our DFT code, HSE06 single point (4 atoms, 5×5×5 k-mesh): 11 s on 16 vCPUs (AMD EPYC).", "Our DFT code, r²SCAN single point with band energies (4 atoms, 5×5×5 k-mesh, bands at 4 k-points): 5 s on 4 vCPUs (AMD EPYC).", "Our DFT code, r²SCAN DFPT Γ-point phonons, permittivity and Born charges with their ground state (4 atoms, 6×6×6 k-mesh, further k-points of its own for the field's response): 28 s on 4 vCPUs (AMD EPYC).", "pydefect, finite-size charge corrections, 11 runs: 2 to 3 s each on 4 vCPUs, summing to 26 s.", "Its runs, timed or not, include those on the perfect crystal, and the semilocal search for the defect's structures."]}}